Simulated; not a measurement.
{"formula": "Cr5As", "space_group": "C2/m", "property": "plasma frequency and Fermi velocity", "method": {"name": "r²SCAN", "program": "The DFT code and BoltzTraP2 26.3.1", "known_error": "In our tests on 28 metals, its plasma frequencies missed the measured ones by 13% in the median and were mostly too high, most of all in the magnets Fe and FeSn, at 1.7 and 2.6 times the measured."}, "notes": ["BoltzTraP2 interpolated the bands from 342 irreducible k-points. The sums over the Fermi surface are at 300 K, without spin–orbit coupling. The plasma frequency is Drude's, unscreened. All electrons are taken to have one mean free path λ, which isn't calculated. Correlations that make electrons heavier are left out.", "These are the figures of the magnetic order that is given, and can change much with that order.", "The remaining notes are on the crystal's structure and ground state.", "r²SCAN puts the magnetic metals Cr, Fe and Co too low in energy beside many of their compounds, so one that has been made can seem unstable, most of all where that element is among its competing phases.", "r²SCAN can give a metal moments that are too large, or that the real one lacks, and can choose the wrong order.", "r²SCAN's large moments on Cr made several metals' volumes over 5% too large in our tests."], "structure": {"cell": {"a": 9.205, "b": 3.349, "c": 5.793, "beta": 108.48}, "sites": [["Cr", "2a", 0, 0, 0], ["Cr", "4i", 0.3317, 0, 0.666], ["Cr", "4i", 0.3323, 0, 0.1657], ["As", "2c", 0, 0, 0.5]], "relaxed_in": "r²SCAN", "starting_structure": "a calculated one from the Alexandria database"}, "values": {"plasma_frequency_eV": 3.7, "rms_fermi_velocity_1e5_m_per_s": 4.89, "resistivity_times_mean_free_path_1e-16_ohm_m2": 17.8, "lowest_plasma_frequency_eV": 1.16, "highest_plasma_frequency_eV": 5.47, "resistivity_times_mean_free_path_along_best_axis_1e-16_ohm_m2": 8.19, "resistivity_times_mean_free_path_along_worst_axis_1e-16_ohm_m2": 159}, "ground_state": {"method": "r²SCAN", "program": "dft", "energy_above_hull_meV_per_atom": 170, "magnetic_order": "antiferromagnetic"}, "notes_on_the_results": {"notes": ["The plasma frequency is 5.47 eV along b, 3.14 along c and 1.16 normal to the bc plane, with a root mean square of 3.70. On their own k-mesh, these sums have 0.31 states per eV and atom at the Fermi level.", "The resistivity times λ is 8.19 × 10⁻¹⁶ Ω m² along b, 24.8 along c and 159 normal to the bc plane, with a harmonic mean of 17.8."]}, "run_times": {"this_property": ["r²SCAN single point with band energies, 3 runs (12 atoms, 480 k-points, spin-polarised): from 30 s (bands at 126 k-points) to 39 s (bands at 342 k-points) on 16 vCPUs, summing to 1.8 min.", "BoltzTraP2, band interpolation and Boltzmann transport, 2 runs (12 atoms, 16 bands): 5 s (126 irreducible k-points) and 6 s (342 irreducible k-points) on 4 vCPUs (Intel Xeon).", "Together these used 29 vCPU-minutes."]}}